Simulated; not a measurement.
{"material": "amorphous Hf₆₁Zr₃₉ oxide", "family": "amorphous high-κ oxides", "design": {"base": "Zr", "second": "Hf", "second_percent": 61, "third": null, "third_percent": 0, "fourth": null, "fourth_percent": 0, "nitrogen": 0}, "nominal_atomic_percent": {"Hf": 20.33, "O": 66.67, "Zr": 13.0}, "method": "One cell of this glass, which learned potentials quenched from the melt and DFT then relaxed. One cell's values scatter about the glass's. Springs kept the hot anions from pairing. So fast a quench leaves more disorder than a real glass has, and the composition may really crystallise or unmix. VASP then calculated the cells in r²SCAN+rVV10 at one k-point, without spin. A cell counts as relaxed if no force is over 0.15 eV/Å. A learned potential proposes how the ions follow a strain or a field, and directions in which it slides are pinned. That can leave one cell's modulus a fifth too high. The moduli are Voigt's averages, an upper bound. Neighbours are counted within 1.32 times the cation's usual distance to its three nearest anions, and their means are over the cations. The mean bond length averages each kind of bond's median. The formation energy is from the elements' crystals and molecules, whose runs had their own cutoff and k-meshes, with no correction. The electrons' responses are plain r²SCAN's. The spectrum is of independent electrons on a finer mesh, with the empty bands raised by HSE06's shift. Tauc's line is fitted where α is 30,000 to 200,000 per cm, and no gap is given where it ends well below the cells' lowest transitions. The index is at 633 nm, from ε∞ in a finite field, with that spectrum's dispersion.", "check_against_measurements": {"summary": "Against measurements on dense films and bulk glasses of oxides and oxynitrides, this method's mean error, and its root-mean-square error in a change, were: density 1% low and 5% (45 cases); Young's modulus 18% low and 21% (29 cases); index 1% high and 3% (34 cases); dielectric constant κ 3% low and 37% (76 cases); Tauc gap 13% low and 23% (31 cases, and 1 with no value). Over amorphous materials of all sorts, they were 1% high and 2% for 50 bond lengths, and 1% high and 13% for 53 coordination numbers. No formation energy or thermal conductivity was compared.", "properties": {"density": {"bar": "met", "least_change_taken_as_resolved": "12%"}, "Young's modulus": {"bar": "missed, with an error in a change of 21% (23% among films), against a bar of 11% and 64% for predicting no change", "least_change_taken_as_resolved": "26%"}, "refractive index": {"bar": "missed, with an error in a change of 4.1% among films, against a bar of 3.5% and 19% for predicting no change", "least_change_taken_as_resolved": "7%"}, "dielectric constant κ": {"bar": "missed, with an error in a change of 37% (45% among films), against a bar of 15% and 90% for predicting no change", "least_change_taken_as_resolved": "57%"}, "Tauc gap": {"bar": "missed, with an error in a change of 23%, against a bar of 9% and 39% for predicting no change", "least_change_taken_as_resolved": "26%"}, "mean bond length": {"bar": "missed, with an error in a change of 2.7% among films, against a bar of 2% and 22% for predicting no change", "least_change_taken_as_resolved": "4%"}, "mean coordination number": {"bar": "missed, with an error in a change of 13% (15% among films), against a bar of 10% and 69% for predicting no change", "least_change_taken_as_resolved": "17%"}}}, "known_limit": "In the comparison with measurements, five of nine films with much La or Zr had a calculated κ of 1.6 to 1.8 times the measured one, though two of LaLuO₃ had a third too little. So a rise in κ that comes from adding either may not be real.", "atoms_in_the_cell": {"Hf": 20, "O": 66, "Zr": 13}, "density_g_per_cm3": 7.903, "youngs_modulus_gpa": 159.303, "mean_coordination": 6.364, "mean_bond_length_angstrom": 2.105, "formation_energy_ev_per_atom": -3.711, "static_dielectric_constant": 21.653, "refractive_index": 2.133, "tauc_gap_ev": 5.29, "bulk_modulus_gpa": 132.875, "shear_modulus_gpa": 61.262, "electronic_dielectric_constant": 4.41, "hse06_gap_between_levels_at_gamma_ev": 5.1, "failures": [], "structure_from_the_learned_potential": {"cubic_cell_side_angstrom": 10.711, "positions_angstrom": {"Hf": [[8.226, 10.253, 4.205], [10.425, 6.908, 1.677], [4.331, 7.249, 4.776], [5.783, 9.808, 6.306], [4.835, 5.218, 10.18], [1.446, 0.055, 6.634], [8.632, 3.096, 2.37], [0.852, 1.954, 1.588], [1.13, 9.862, 3.239], [8.443, 7.824, 7.0], [5.876, 2.469, 8.282], [2.958, 4.96, 6.966], [10.452, 3.471, 6.895], [7.318, 2.219, 5.191], [9.295, 2.373, 9.948], [8.506, 0.295, 7.858], [9.361, 10.02, 0.994], [4.995, 10.556, 3.03], [0.814, 7.479, 6.449], [6.747, 8.081, 1.57]], "O": [[2.261, 3.195, 2.575], [10.498, 3.447, 2.543], [1.135, 8.218, 2.065], [10.265, 10.1, 7.335], [7.45, 9.559, 0.187], [8.694, 7.886, 1.918], [8.385, 5.219, 2.878], [6.74, 3.401, 3.554], [2.697, 1.739, 0.554], [1.201, 9.255, 5.178], [8.606, 0.705, 5.849], [1.537, 3.724, 8.054], [1.964, 8.862, 7.621], [1.901, 6.235, 8.386], [3.1, 4.196, 10.231], [6.395, 0.969, 7.088], [2.398, 4.141, 5.119], [4.724, 9.202, 4.579], [4.831, 5.479, 5.677], [4.485, 5.944, 8.242], [8.268, 3.71, 0.368], [5.401, 1.045, 1.346], [9.788, 9.85, 3.08], [2.254, 8.726, 10.176], [10.227, 7.713, 8.069], [4.045, 3.294, 7.711], [2.592, 6.72, 5.799], [4.804, 8.077, 6.787], [0.833, 1.947, 6.101], [6.685, 6.179, 0.574], [3.068, 9.866, 2.571], [7.368, 8.882, 5.458], [8.362, 1.487, 3.521], [10.252, 8.514, 0.035], [1.183, 1.132, 3.551], [10.017, 5.915, 10.704], [4.807, 9.508, 9.033], [4.211, 4.638, 2.817], [9.074, 3.636, 5.339], [3.182, 0.721, 5.901], [6.625, 3.52, 6.607], [4.996, 9.157, 1.177], [0.556, 2.918, 10.393], [5.552, 3.893, 0.868], [9.767, 7.6, 5.414], [3.186, 7.0, 3.095], [7.375, 9.35, 7.849], [6.926, 9.732, 2.769], [9.721, 4.388, 8.816], [4.586, 1.488, 9.459], [9.335, 1.51, 1.124], [0.274, 6.056, 3.48], [6.208, 0.523, 4.669], [7.692, 6.187, 5.871], [0.128, 5.4, 6.258], [7.288, 1.363, 9.505], [4.1, 7.005, 10.588], [4.148, 1.685, 3.482], [1.563, 5.745, 1.107], [6.444, 4.357, 9.044], [1.67, 0.598, 8.621], [7.535, 6.594, 8.384], [0.64, 10.686, 1.239], [5.894, 6.982, 3.166], [9.23, 2.2, 7.906], [9.686, 0.17, 9.696]], "Zr": [[3.624, 7.975, 8.639], [3.054, 8.2, 1.278], [5.787, 10.642, 10.386], [2.513, 2.179, 4.649], [6.253, 5.428, 7.084], [9.341, 5.607, 4.701], [0.485, 9.372, 9.21], [1.024, 5.014, 9.825], [8.234, 5.436, 9.91], [2.153, 5.189, 3.06], [2.67, 2.237, 9.248], [4.11, 2.695, 1.695], [6.172, 5.06, 2.541]]}}, "structure_relaxed_by_dft": {"cubic_cell_side_angstrom": 10.688, "positions_angstrom": {"Hf": [[8.212, 10.21, 4.218], [10.402, 6.905, 1.66], [4.333, 7.228, 4.755], [5.733, 9.794, 6.328], [4.822, 5.211, 10.16], [1.444, 0.041, 6.62], [8.62, 3.081, 2.381], [0.858, 1.953, 1.581], [1.135, 9.837, 3.224], [8.42, 7.825, 7.01], [5.864, 2.474, 8.263], [2.943, 4.951, 6.938], [10.433, 3.459, 6.856], [7.296, 2.208, 5.182], [9.267, 2.368, 9.931], [8.493, 0.296, 7.842], [9.337, 10.014, 1.004], [4.994, 10.531, 3.035], [0.803, 7.462, 6.44], [6.736, 8.061, 1.565]], "O": [[2.268, 3.186, 2.57], [10.489, 3.451, 2.556], [1.138, 8.202, 2.061], [10.238, 10.053, 7.318], [7.439, 9.544, 0.193], [8.677, 7.873, 1.931], [8.359, 5.201, 2.876], [6.713, 3.374, 3.548], [2.691, 1.733, 0.549], [1.2, 9.242, 5.164], [8.598, 0.707, 5.839], [1.523, 3.714, 8.024], [1.965, 8.84, 7.599], [1.896, 6.226, 8.35], [3.085, 4.196, 10.203], [6.397, 0.974, 7.078], [2.367, 4.134, 5.102], [4.687, 9.188, 4.59], [4.806, 5.441, 5.657], [4.459, 5.923, 8.227], [8.257, 3.709, 0.385], [5.4, 1.033, 1.341], [9.776, 9.843, 3.069], [2.255, 8.706, 10.149], [10.202, 7.685, 8.07], [4.029, 3.284, 7.684], [2.582, 6.708, 5.771], [4.828, 8.003, 6.767], [0.835, 1.928, 6.063], [6.659, 6.179, 0.568], [3.074, 9.844, 2.562], [7.328, 8.871, 5.483], [8.332, 1.459, 3.511], [10.231, 8.495, 0.054], [1.196, 1.127, 3.528], [9.994, 5.893, 10.681], [4.792, 9.522, 8.93], [4.207, 4.626, 2.816], [9.052, 3.623, 5.31], [3.195, 0.71, 5.913], [6.626, 3.52, 6.599], [4.992, 9.134, 1.144], [0.555, 2.929, 10.369], [5.545, 3.88, 0.857], [9.733, 7.615, 5.405], [3.178, 6.982, 3.081], [7.352, 9.337, 7.873], [6.908, 9.699, 2.779], [9.663, 4.375, 8.772], [4.581, 1.496, 9.451], [9.341, 1.514, 1.134], [0.271, 6.066, 3.475], [6.194, 0.502, 4.68], [7.675, 6.182, 5.867], [0.117, 5.402, 6.241], [7.289, 1.382, 9.48], [4.099, 7.0, 10.555], [4.147, 1.673, 3.481], [1.564, 5.751, 1.095], [6.42, 4.357, 9.026], [1.659, 0.59, 8.609], [7.497, 6.597, 8.379], [0.655, 10.66, 1.214], [5.882, 6.969, 3.164], [9.276, 2.171, 7.893], [9.664, 0.176, 9.685]], "Zr": [[3.617, 7.944, 8.605], [3.05, 8.178, 1.276], [5.771, 10.608, 10.345], [2.515, 2.171, 4.642], [6.224, 5.43, 7.065], [9.315, 5.614, 4.69], [0.495, 9.367, 9.214], [1.02, 5.005, 9.805], [8.219, 5.424, 9.878], [2.135, 5.178, 3.06], [2.66, 2.234, 9.223], [4.116, 2.68, 1.686], [6.162, 5.041, 2.536]]}}, "run_times": ["melt and quench on the learned potential PET-MAD-S 1.6 (with VASP's single points, to correct its pressure), 6 runs (99 to 102 atoms): 3,705 to 11,512 s each on 4 vCPUs (AMD EPYC, Intel Xeon).", "r²SCAN+rVV10 relaxation in VASP, 6 runs (99 to 102 atoms): 249 to 1,099 s each on 16 vCPUs (AMD EPYC, Intel Xeon).", "r²SCAN response to a field in VASP, 4 runs (99 to 102 atoms): 1,179 to 2,347 s each on 16 vCPUs (AMD EPYC, Intel Xeon).", "r²SCAN+rVV10 force constants in VASP, 4 runs (99 to 102 atoms): 622 to 971 s each on 16 vCPUs (AMD EPYC, Intel Xeon).", "r²SCAN+rVV10 elastic constants in VASP, 6 runs (99 to 102 atoms): 743 to 1,573 s each on 16 vCPUs (AMD EPYC, Intel Xeon).", "HSE06 levels in VASP, 4 runs (99 to 102 atoms): 200 to 284 s each on 16 vCPUs (AMD EPYC).", "r²SCAN optical spectrum in VASP, 4 runs (99 to 102 atoms): 529 to 824 s each on 16 vCPUs (AMD EPYC, Intel Xeon)."]}